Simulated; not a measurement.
{"series": "Permittivity and gap: rutile TiO₂ with 1 B for Ti in 16 formula units, made neutral, in the lowest arrangement found, stress-free", "what_changes": "what makes it neutral", "about": "These values are gathered from the members' own records, and the series may have further members that aren't given here. A pair of members is compared in the methods that have both. The methods disagree on it if two put it in opposite orders, each by more than any stated margin, and it's otherwise too close to tell if one is within that margin. Signs are counted likewise. A percentage is null where the mean size is within the margin. Agreement between methods doesn't show that they're right.", "quantities": [{"quantity": "1000 over the mean static permittivity", "methods_and_checks": ["DFT in VASP at 0 K, in small ordered cells, from structures that the learned potential PET-MAD proposed. Each functional has its own relaxations. A ferroelectric cell's permittivity is that of one frozen domain. So a dopant or strain that makes it more polar can lower it here, and yet raise it at room temperature, by bringing the Curie point nearer. No such permittivity has a check against measurements. Of the checks against measurements that bear on such cells, r²SCAN+rVV10 passed 1 and missed 3, as the members' records say. It missed the check of changes with doping and alloying. A doped cell is one arrangement in one shape of cell, either of which can decide the sign of a change. Undoped rutile TiO₂ is much too soft here. Its permittivity in r²SCAN+rVV10 is about 270 along a and 440 along c, against a measured 90 and 167 at room temperature, and 115 and 251 at 4 K (Samara and Peercy). So it probably turns polar too readily with strain or dopants. In PBEsol even the stress-free crystal distorts, by its vibration at (½, ½, ¼), which the real one doesn't."], "members": [{"member": "1 F for O", "note": "By formal charges, its ions' shifts give a polarisation in µC/cm² of 16.2 in r²SCAN+rVV10, 16 in PBEsol and 16.4 in the LDA. Its own record lists a doubt.", "r²SCAN+rVV10": 7.7, "PBEsol": 5.9, "LDA": 8.9}, {"member": "1 Ta for Ti", "note": "By formal charges, its ions' shifts give a polarisation in µC/cm² of 15.5 in r²SCAN+rVV10, 14.6 in PBEsol and 16.6 in the LDA. Its own record lists a doubt.", "r²SCAN+rVV10": 6.8, "PBEsol": 5.3, "LDA": 7.8}, {"member": "1 interstitial H", "note": "By formal charges, its ions' shifts give a polarisation in µC/cm² of 19.8 in r²SCAN+rVV10, 20.4 in PBEsol and 20.2 in the LDA. Its own record lists a doubt.", "r²SCAN+rVV10": 7.2, "PBEsol": 5.4, "LDA": 8.4}], "agreement": {"margin": 0.3, "all methods": {"on_each_member's_sign": {"agree": 3, "disagree": 0}, "on_each_pair's_order": {"agree": 2, "disagree": 0, "too_close_to_tell": 1}}, "PBEsol against r²SCAN+rVV10": {"on_each_member's_sign": {"agree": 3, "disagree": 0}, "on_each_pair's_order": {"agree": 2, "disagree": 0, "too_close_to_tell": 1}, "mean_difference": -1.7, "mean_absolute_difference_as_percent_of_the_mean_size": 23.5, "mean_absolute_difference_in_changes_between_members_as_percent_of_their_mean_size": 33.3}, "LDA against r²SCAN+rVV10": {"on_each_member's_sign": {"agree": 3, "disagree": 0}, "on_each_pair's_order": {"agree": 3, "disagree": 0}, "mean_difference": 1.13, "mean_absolute_difference_as_percent_of_the_mean_size": 15.7, "mean_absolute_difference_in_changes_between_members_as_percent_of_their_mean_size": 22.2}}}, {"quantity": "the permittivity between fields of ±1 MV/cm along the most polarisable axis", "methods_and_checks": ["DFT in VASP at 0 K, in small ordered cells, from structures that the learned potential PET-MAD proposed. Each functional has its own relaxations. Of the checks against measurements that bear on such cells, r²SCAN+rVV10 passed none and missed 1, as the members' records say. A doped cell is one arrangement in one shape of cell, either of which can decide the sign of a change."], "members": [{"member": "1 F for O", "note": "Its own record lists a doubt.", "r²SCAN+rVV10": 147.0, "PBEsol": 194.0, "LDA": 137.0}, {"member": "1 Ta for Ti", "note": "Its own record lists a doubt.", "r²SCAN+rVV10": 155.0, "PBEsol": 200.0, "LDA": 144.0}, {"member": "1 interstitial H", "note": "Its own record lists a doubt.", "r²SCAN+rVV10": 154.0, "PBEsol": 200.0, "LDA": 143.0}], "agreement": {"margin": 4.3, "all methods": {"on_each_member's_sign": {"agree": 3, "disagree": 0}, "on_each_pair's_order": {"agree": 2, "disagree": 0, "too_close_to_tell": 1}}, "PBEsol against r²SCAN+rVV10": {"on_each_member's_sign": {"agree": 3, "disagree": 0}, "on_each_pair's_order": {"agree": 2, "disagree": 0, "too_close_to_tell": 1}, "mean_difference": 46.0, "mean_absolute_difference_as_percent_of_the_mean_size": 30.3, "mean_absolute_difference_in_changes_between_members_as_percent_of_their_mean_size": 25.0}, "LDA against r²SCAN+rVV10": {"on_each_member's_sign": {"agree": 3, "disagree": 0}, "on_each_pair's_order": {"agree": 2, "disagree": 0, "too_close_to_tell": 1}, "mean_difference": -10.7, "mean_absolute_difference_as_percent_of_the_mean_size": 7.0, "mean_absolute_difference_in_changes_between_members_as_percent_of_their_mean_size": 12.5}}}, {"quantity": "the gap, in eV", "methods_and_checks": ["DFT in VASP at 0 K, in small ordered cells, from structures that the learned potential PET-MAD proposed. Each functional has its own relaxations, but for the hybrids and any G₀W₀, which are on the r²SCAN+rVV10 structures. Of the checks against measurements that bear on such cells, HSE06 passed 1 and missed none, as the members' records say. A doped cell is one arrangement in one shape of cell, either of which can decide the sign of a change."], "members": [{"member": "1 F for O", "note": "Its own record lists a doubt.", "r²SCAN+rVV10": 2.35, "PBEsol": 2.0, "LDA": 1.97, "HSE06": 3.54, "dielectric-dependent hybrid": 3.26}, {"member": "1 Ta for Ti", "note": "Its own record lists a doubt.", "r²SCAN+rVV10": 2.34, "PBEsol": 2.0, "LDA": 1.96, "HSE06": 3.54, "dielectric-dependent hybrid": 3.25}, {"member": "1 interstitial H", "note": "Its own record lists a doubt.", "r²SCAN+rVV10": 2.32, "PBEsol": 1.96, "LDA": 1.93, "HSE06": 3.51, "dielectric-dependent hybrid": 3.21}], "agreement": {"margin": 0.02, "all methods": {"on_each_member's_sign": {"agree": 3, "disagree": 0}, "on_each_pair's_order": {"agree": 1, "disagree": 0, "too_close_to_tell": 2}}, "PBEsol against r²SCAN+rVV10": {"on_each_member's_sign": {"agree": 3, "disagree": 0}, "on_each_pair's_order": {"agree": 1, "disagree": 0, "too_close_to_tell": 2}, "mean_difference": -0.35, "mean_absolute_difference_as_percent_of_the_mean_size": 15.0, "mean_absolute_difference_in_changes_between_members_as_percent_of_their_mean_size": 66.7}, "LDA against r²SCAN+rVV10": {"on_each_member's_sign": {"agree": 3, "disagree": 0}, "on_each_pair's_order": {"agree": 1, "disagree": 0, "too_close_to_tell": 2}, "mean_difference": -0.383, "mean_absolute_difference_as_percent_of_the_mean_size": 16.4, "mean_absolute_difference_in_changes_between_members_as_percent_of_their_mean_size": 33.3}, "HSE06 against r²SCAN+rVV10": {"on_each_member's_sign": {"agree": 3, "disagree": 0}, "on_each_pair's_order": {"agree": 1, "disagree": 0, "too_close_to_tell": 2}, "mean_difference": 1.19, "mean_absolute_difference_as_percent_of_the_mean_size": 51.1, "mean_absolute_difference_in_changes_between_members_as_percent_of_their_mean_size": 33.3}, "dielectric-dependent hybrid against r²SCAN+rVV10": {"on_each_member's_sign": {"agree": 3, "disagree": 0}, "on_each_pair's_order": {"agree": 1, "disagree": 0, "too_close_to_tell": 2}, "mean_difference": 0.903, "mean_absolute_difference_as_percent_of_the_mean_size": 38.7, "mean_absolute_difference_in_changes_between_members_as_percent_of_their_mean_size": 66.7}}}]}